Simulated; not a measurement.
{"material": "amorphous Si₆₃B₃₇ oxynitride with 12% N", "family": "silicate glasses and oxynitrides", "design": {"base": "B", "second": "Si", "second_percent": 63, "third": null, "third_percent": 0, "fourth": null, "fourth_percent": 0, "nitrogen": 12}, "nominal_atomic_percent": {"B": 13.64, "N": 7.58, "O": 55.55, "Si": 23.23}, "method": "The learned potential PET-MAD-S 1.6 cooled 6 melts of about 100 atoms (starting temperature 4200 to 4500 K) at 120 K/ps, with its pressure corrected to DFT's, to 45% of their starting temperature, and then to 300 K in a few ps. r²SCAN+rVV10 then relaxed each glass's atoms and volume at 0 K. Springs kept the hot anions from pairing. So fast a quench leaves more disorder than a real glass has, and the composition may really crystallise or unmix. VASP then calculated the cells in r²SCAN+rVV10 at one k-point, without spin. A cell counts as relaxed if no force is over 0.15 eV/Å. A learned potential proposes how the ions follow a strain or a field, and directions in which it slides are pinned. That can leave one cell's modulus a fifth too high. The moduli are Voigt's averages, an upper bound. Neighbours are counted within 1.32 times the cation's usual distance to its three nearest anions, and their means are over the cations. The mean bond length averages each kind of bond's median. The formation energy is from the elements' crystals and molecules, whose runs had their own cutoff and k-meshes, with no correction. The electrons' responses are plain r²SCAN's. The spectrum is of independent electrons on a finer mesh, with the empty bands raised by HSE06's shift. Tauc's line is fitted where α is 30,000 to 200,000 per cm, and no gap is given where it ends well below the cells' lowest transitions. The index is at 633 nm, from ε∞ in a finite field, with that spectrum's dispersion.", "check_against_measurements": {"summary": "Against measurements on dense films and bulk glasses of oxides and oxynitrides, this method's mean error, and its root-mean-square error in a change, were: density 1% low and 5% (45 cases); Young's modulus 18% low and 21% (29 cases); index 1% high and 3% (34 cases); dielectric constant κ 3% low and 37% (76 cases); Tauc gap 13% low and 23% (31 cases, and 1 with no value). Over amorphous materials of all sorts, they were 1% high and 2% for 50 bond lengths, and 1% high and 13% for 53 coordination numbers. No formation energy or thermal conductivity was compared.", "properties": {"density": {"bar": "met", "least_change_taken_as_resolved": "12%"}, "Young's modulus": {"bar": "missed, with an error in a change of 21% (23% among films), against a bar of 11% and 64% for predicting no change", "least_change_taken_as_resolved": "26%"}, "refractive index": {"bar": "missed, with an error in a change of 4.1% among films, against a bar of 3.5% and 19% for predicting no change", "least_change_taken_as_resolved": "7%"}, "dielectric constant κ": {"bar": "missed, with an error in a change of 37% (45% among films), against a bar of 15% and 90% for predicting no change", "least_change_taken_as_resolved": "57%"}, "Tauc gap": {"bar": "missed, with an error in a change of 23%, against a bar of 9% and 39% for predicting no change", "least_change_taken_as_resolved": "26%"}, "mean bond length": {"bar": "missed, with an error in a change of 2.7% among films, against a bar of 2% and 22% for predicting no change", "least_change_taken_as_resolved": "4%"}, "mean coordination number": {"bar": "missed, with an error in a change of 13% (15% among films), against a bar of 10% and 69% for predicting no change", "least_change_taken_as_resolved": "17%"}}}, "caution": "Some of these results are doubtful; see the notes after them.", "density_g_per_cm3": {"mean": 2.153, "standard_error": 0.017, "cells": 6}, "youngs_modulus_gpa": {"mean": 57.635, "standard_error": 1.937, "cells": 6}, "refractive_index": {"mean": 1.513, "standard_error": 0.006, "cells": 4}, "static_dielectric_constant": {"mean": 4.134, "standard_error": 0.091, "cells": 4}, "tauc_gap_ev": {"mean": 6.529, "standard_error": 0.125, "cells": 4}, "mean_coordination": {"mean": 3.613, "standard_error": 0.012, "cells": 6}, "mean_bond_length_angstrom": {"mean": 1.56, "standard_error": 0.001, "cells": 6}, "formation_energy_ev_per_atom": {"mean": -2.549, "standard_error": 0.009, "cells": 6}, "reuss_lower_bound_on_youngs_modulus_gpa": 47.408, "neighbours": {"B": {"N": {"number": 0.683, "median_distance_angstrom": 1.452}, "O": {"number": 2.268, "median_distance_angstrom": 1.367}}, "N": {"B": {"number": 1.217, "median_distance_angstrom": 1.452}, "Si": {"number": 1.63, "median_distance_angstrom": 1.721}}, "O": {"B": {"number": 0.557, "median_distance_angstrom": 1.367}, "Si": {"number": 1.452, "median_distance_angstrom": 1.621}}, "Si": {"N": {"number": 0.536, "median_distance_angstrom": 1.721}, "O": {"number": 3.464, "median_distance_angstrom": 1.621}}}, "spectrum": {"note": "Near and below the gap it includes the defect states that so fast a quench leaves.", "photon_energy_ev": [5.5, 6.0, 6.5, 7.0, 7.5, 8.0, 8.5, 9.0, 9.5], "epsilon_2": [0.004, 0.01, 0.066, 0.059, 0.169, 0.309, 0.52, 0.942, 1.24]}, "notes_on_the_results": {"known_limit": "Over the 6 cells of amorphous Si₆₃B₃₇ oxynitride with 12% N, 5 of the 82 B atoms have only two neighbours. The learned potential's fast quench often leaves such atoms, so boron's coordination here, and the properties that depend on it, needn't be a real glass's.", "remarks": ["HSE06's highest filled and lowest empty levels at Γ, which may be a defect's, lie 5.33, 4.63, 5.89, 5.93 eV apart in the cells. It puts the six levels on each side of the gap 0.99 eV further apart, on average, than r²SCAN does.", "Tauc's line is fitted to the cells' mean r²SCAN spectrum of independent electrons, raised by that much, where α is 30,000 to 200,000 cm⁻¹. α first reaches 10,000 cm⁻¹ at 6.30 eV and 100,000 cm⁻¹ at 8.40 eV.", "The cells' own indices are 1.514, 1.525, 1.515, 1.496, and those cells' mean density is 2.168 g/cm³."]}, "run_times": ["melt and quench on the learned potential PET-MAD-S 1.6 (with VASP's single points, to correct its pressure), 6 runs (98 to 103 atoms): 5,316 to 6,626 s each on 4 vCPUs (AMD EPYC).", "r²SCAN+rVV10 relaxation in VASP, 6 runs (98 to 103 atoms): 258 to 943 s each on 16 vCPUs (AMD EPYC, Intel Xeon).", "r²SCAN response to a field in VASP, 4 runs (98 to 103 atoms): 578 to 1,351 s each on 16 vCPUs (AMD EPYC, Intel Xeon).", "r²SCAN+rVV10 force constants in VASP, 4 runs (98 to 103 atoms): 548 to 844 s each on 16 vCPUs (AMD EPYC).", "r²SCAN+rVV10 elastic constants in VASP, 6 runs (98 to 103 atoms): 566 to 1,457 s each on 16 vCPUs (AMD EPYC, Intel Xeon).", "HSE06 levels in VASP, 4 runs (98 to 103 atoms): 143 to 188 s each on 16 vCPUs (AMD EPYC).", "r²SCAN optical spectrum in VASP, 4 runs (98 to 103 atoms): 466 to 662 s each on 16 vCPUs (AMD EPYC).", "r²SCAN response to a field in VASP (again, by damped steps, as the Born charges had missed their sum rule), 2 runs (98 to 103 atoms): 1,045 to 1,869 s each on 16 vCPUs (AMD EPYC, Intel Xeon)."]}